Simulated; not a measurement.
{"series": "dissociative adsorption, as the site's atoms change (reaction: BCl₃(g) → BCl₂* + Cl*; crystal: Si; face: (001)-2×1; cover of the other sites: H; site: the two atoms of one dimer)", "what_changes": "the site's atoms", "about": "These values are gathered from the members' own records, and the series may have further members that aren't given here. A pair of members is compared in the methods that have both. The methods disagree on it if two put it in opposite orders, each by more than any stated margin, and it's otherwise too close to tell if one is within that margin. Signs are counted likewise. A percentage is null where the mean size is within the margin. Agreement between methods doesn't show that they're right.", "quantities": [{"quantity": "the largest rise on the whole way from the reactants to the products, any desorption included, in eV", "methods_and_checks": [{"for": ["at the two atoms of one dimer (bare Ge and bare Ge)", "at the two atoms of one dimer (bare Si and bare Ge)"], "about": "Plane-wave PAW DFT on slabs in the DFT code, with no zero-point terms. A learned potential proposed the structures, r²SCAN+rVV10 converged them, and any other method is a single point on those. This sort of step missed our check against measurements. Against 3 measured activation energies of hydrides' and HCl's sticking on Si(001) and Ge(001), with zero-point terms added and the lowest of our mechanisms for each, r²SCAN+rVV10 was off by 0.33 eV on average (98% of their mean size), and too low in each. On the same structures the error was 0.26 eV (77%) in HSE06-D3(BJ), 0.21 eV (62%) in rev-vdW-DF2, 0.19 eV (57%) in RPBE. An apparent activation energy of sticking is only a rough measure of the saddle's energy from the gas. RPBE has no dispersion term, so can put a state that dispersion binds, as it does a large adsorbed molecule, far too high. The methods' agreement is therefore also counted without it."}, {"for": ["at the two atoms of one dimer (bare Si and bare Si)"], "about": "Plane-wave PAW DFT on slabs in the DFT code, with no zero-point terms. A learned potential proposed the structures, r²SCAN+rVV10 converged them, and any other method is a single point on those. This sort of step missed our check against measurements. Against 3 measured activation energies of hydrides' and HCl's sticking on Si(001) and Ge(001), with zero-point terms added and the lowest of our mechanisms for each, r²SCAN+rVV10 was off by 0.33 eV on average (98% of their mean size), and too low in each. On the same structures the error was 0.26 eV (77%) in HSE06-D3(BJ), 0.21 eV (62%) in rev-vdW-DF2, 0.19 eV (57%) in RPBE. An apparent activation energy of sticking is only a rough measure of the saddle's energy from the gas. RPBE has no dispersion term, so can put a state that dispersion binds, as it does a large adsorbed molecule, far too high. The methods' agreement is therefore also counted without it. A value “on a cluster” is a hybrid's on the slab, corrected to the named method on a cluster that is cut from it, and so isn't independent of that hybrid's."}], "members": [{"member": "at the two atoms of one dimer (bare Ge and bare Ge)", "note": "No saddle was found.", "r²SCAN+rVV10": 0.0}, {"member": "at the two atoms of one dimer (bare Si and bare Ge)", "note": "No saddle was found. DFT also found a path with no barrier, whose end or products lie higher.", "r²SCAN+rVV10": 0.0}, {"member": "at the two atoms of one dimer (bare Si and bare Si)", "note": "No saddle was found.", "r²SCAN+rVV10": 0.0}]}, {"quantity": "the reaction energy, in eV", "methods_and_checks": [{"for": ["at the two atoms of one dimer (bare Ge and bare Ge)", "at the two atoms of one dimer (bare Si and bare Ge)"], "about": "Plane-wave PAW DFT on slabs in the DFT code, with no zero-point terms. A learned potential proposed the structures, r²SCAN+rVV10 converged them, and any other method is a single point on those. This sort of step missed our check against measurements. Against 3 measured activation energies of hydrides' and HCl's sticking on Si(001) and Ge(001), with zero-point terms added and the lowest of our mechanisms for each, r²SCAN+rVV10 was off by 0.33 eV on average (98% of their mean size), and too low in each. On the same structures the error was 0.26 eV (77%) in HSE06-D3(BJ), 0.21 eV (62%) in rev-vdW-DF2, 0.19 eV (57%) in RPBE. An apparent activation energy of sticking is only a rough measure of the saddle's energy from the gas. RPBE has no dispersion term, so can put a state that dispersion binds, as it does a large adsorbed molecule, far too high. The methods' agreement is therefore also counted without it."}, {"for": ["at the two atoms of one dimer (bare Si and bare Si)"], "about": "Plane-wave PAW DFT on slabs in the DFT code, with no zero-point terms. A learned potential proposed the structures, r²SCAN+rVV10 converged them, and any other method is a single point on those. This sort of step missed our check against measurements. Against 3 measured activation energies of hydrides' and HCl's sticking on Si(001) and Ge(001), with zero-point terms added and the lowest of our mechanisms for each, r²SCAN+rVV10 was off by 0.33 eV on average (98% of their mean size), and too low in each. On the same structures the error was 0.26 eV (77%) in HSE06-D3(BJ), 0.21 eV (62%) in rev-vdW-DF2, 0.19 eV (57%) in RPBE. An apparent activation energy of sticking is only a rough measure of the saddle's energy from the gas. RPBE has no dispersion term, so can put a state that dispersion binds, as it does a large adsorbed molecule, far too high. The methods' agreement is therefore also counted without it. A value “on a cluster” is a hybrid's on the slab, corrected to the named method on a cluster that is cut from it, and so isn't independent of that hybrid's."}], "members": [{"member": "at the two atoms of one dimer (bare Ge and bare Ge)", "r²SCAN+rVV10": -1.69, "HSE06-D3(BJ)": -1.81, "rev-vdW-DF2": -1.42, "RPBE": -0.79, "ωB97M-V": -1.83}, {"member": "at the two atoms of one dimer (bare Si and bare Ge)", "r²SCAN+rVV10": -2.09, "HSE06-D3(BJ)": -2.19, "rev-vdW-DF2": -1.82, "RPBE": -1.19, "ωB97M-V": -2.26}, {"member": "at the two atoms of one dimer (bare Si and bare Si)", "r²SCAN+rVV10": -2.49, "HSE06-D3(BJ)": -2.59, "rev-vdW-DF2": -2.3, "RPBE": -1.64, "ωB97M-V on a cluster": -2.59}], "agreement": {"margin": 0.03, "all methods but RPBE and ωB97M-V on a cluster": {"on_each_member's_sign": {"agree": 3, "disagree": 0}, "on_each_pair's_order": {"agree": 3, "disagree": 0}}, "all methods": {"on_each_member's_sign": {"agree": 3, "disagree": 0}, "on_each_pair's_order": {"agree": 3, "disagree": 0}}, "HSE06-D3(BJ) against r²SCAN+rVV10": {"on_each_member's_sign": {"agree": 3, "disagree": 0}, "on_each_pair's_order": {"agree": 3, "disagree": 0}, "mean_difference": -0.107, "mean_absolute_difference_as_percent_of_the_mean_size": 5.1, "mean_absolute_difference_in_changes_between_members_as_percent_of_their_mean_size": 2.5}, "rev-vdW-DF2 against r²SCAN+rVV10": {"on_each_member's_sign": {"agree": 3, "disagree": 0}, "on_each_pair's_order": {"agree": 3, "disagree": 0}, "mean_difference": 0.243, "mean_absolute_difference_as_percent_of_the_mean_size": 11.6, "mean_absolute_difference_in_changes_between_members_as_percent_of_their_mean_size": 10.0}, "ωB97M-V against r²SCAN+rVV10": {"on_each_member's_sign": {"agree": 2, "disagree": 0}, "on_each_pair's_order": {"agree": 1, "disagree": 0}, "mean_difference": -0.155, "mean_absolute_difference_as_percent_of_the_mean_size": 8.2, "mean_absolute_difference_in_changes_between_members_as_percent_of_their_mean_size": 7.5}, "RPBE against r²SCAN+rVV10": {"on_each_member's_sign": {"agree": 3, "disagree": 0}, "on_each_pair's_order": {"agree": 3, "disagree": 0}, "mean_difference": 0.883, "mean_absolute_difference_as_percent_of_the_mean_size": 42.3, "mean_absolute_difference_in_changes_between_members_as_percent_of_their_mean_size": 6.2}}}]}